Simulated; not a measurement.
{"formula": "Ca2PdO4", "space_group": "Pbam", "property": "lattice thermal conductivity", "of": {"temperature_K": 600}, "method": {"name": "the phonons' Boltzmann equation with three-phonon, four-phonon and isotope scattering, and wave-like tunnelling between branches, on forces from r²SCAN", "program": "The DFT code, phono3py 4.13 and FourPhonon 1.3, with our own scripts for the force constants", "known_error": "In our test of r²SCAN near 300 K on 44 crystals that are bonded in three dimensions, it lay typically 13% above single crystals' measured values and 50% above polycrystals', and one in ten was off by a factor of 2."}, "notes": ["The crystal is taken as perfectly ordered, and any mixing of its elements on one kind of site, as in a solid solution, would usually lower the conductivity, and greatly if their masses differ widely.", "The conductivity is a mean over directions, for the perfect lattice as it is at 0 K, whether or not that survives to this temperature.", "The force constants were fitted to the forces in 100 randomly displaced supercells, with Born charges found by perturbation theory with r²SCAN.", "The strongest bonds set the cubic forces' share, which says little of a loosely held atom.", "The carriers' medians are weighted by the heat that each mode carries, and that of the free path needn't be the product of the other two. These medians follow whichever modes still carry the heat, so more scattering can raise them.", "The carriers' speed along a direction is only its part that way, and the figures that name no direction are of the mean.", "Branches are counted from the lowest at each wavevector.", "The phonons' mesh has 525 wavevectors, and a listed mode's share of the heat is that of all its equivalent wavevectors together. The modes nearest Γ also stand for the longer waves that the mesh misses, so their shares, and those of the lowest frequencies, depend on the mesh.", "Tunnelling between branches is in the conductivity, and is left out of the shares of the heat and of the medians.", "An element's sites are numbered in the order in which the structure lists them.", "Wavevectors q are in the reciprocal axes of the conventional cell."], "caution": "The crystal's structure or ground state is in some doubt; see the notes after the results.", "values": {"conductivity_W_per_m_K": 7.1, "conductivity_by_axis_W_per_m_K": {"a": 3.9, "b": 5.4, "c": 12}, "isotopically_pure_conductivity_W_per_m_K": 7.2, "conductivity_in_100_nm_grains_W_per_m_K": 5.4, "conductivity_by_axis_within_one_100_nm_grain_W_per_m_K": {"a": 3.3, "b": 3.4, "c": 9.3}, "frequency_below_which_heat_is_carried_in_100_nm_grains_cm-1": {"50%": 133, "90%": 344}, "percent_of_heat_by_the_lowest_three_branches_in_100_nm_grains": 42, "lattice_thermal_diffusivity_mm2_per_s": 2.3, "isochoric_heat_capacity_MJ_per_m3_K": 3.12, "heat_carriers": {"median_free_path_nm": 12, "median_speed_km_per_s": 3.5, "median_lifetime_ps": 3.2, "percent_of_heat_capacity_that_carries_half_the_heat": 1.6}, "heat_carriers_along_the_best_direction": {"median_speed_km_per_s": 3.0, "median_lifetime_ps": 2.5, "percent_of_heat_capacity_that_carries_half_the_heat": 2.0}, "heat_carriers_along_the_worst_direction": {"median_speed_km_per_s": 2.3, "median_lifetime_ps": 2.8, "percent_of_heat_capacity_that_carries_half_the_heat": 1.2}, "frequency_below_which_heat_is_carried_cm-1": {"50%": 100, "90%": 303}, "percent_of_heat_by_frequency_cm-1": {"0 to 50": 20, "50 to 100": 30, "100 to 150": 16, "150 to 200": 11, "200 to 250": 8, "250 to 300": 5, "300 to 350": 3, "350 to 400": 1, "400 to 450": 2, "over 450": 4}, "percent_of_heat_by_branch": {"1": 17, "2": 20, "3": 19, "4": 6, "5": 6, "6": 3, "7 to 42": 30}, "modes_that_carry_the_most_heat": [{"branch": 2, "at": "q = (0, 1/5, 0)", "equivalent_wavevectors": 2, "frequency_cm-1": 26, "speed_km_per_s": 3.7, "lifetime_ps": 180, "percent_of_heat": 6.1}, {"branch": 3, "at": "q = (0, 0, 1/15)", "equivalent_wavevectors": 2, "frequency_cm-1": 52, "speed_km_per_s": 7.5, "lifetime_ps": 33, "percent_of_heat": 4.3}, {"branch": 1, "at": "q = (0, 0, 1/15)", "equivalent_wavevectors": 2, "frequency_cm-1": 26, "speed_km_per_s": 3.7, "lifetime_ps": 120, "percent_of_heat": 3.9}, {"branch": 3, "at": "q = (0, 1/5, 1/15)", "equivalent_wavevectors": 4, "frequency_cm-1": 67, "speed_km_per_s": 6.8, "lifetime_ps": 19, "percent_of_heat": 3.6}, {"branch": 3, "at": "q = (0, 1/5, 0)", "equivalent_wavevectors": 2, "frequency_cm-1": 44, "speed_km_per_s": 6.1, "lifetime_ps": 18, "percent_of_heat": 1.6}, {"branch": 2, "at": "q = (1/7, 1/5, 1/15)", "equivalent_wavevectors": 8, "frequency_cm-1": 54, "speed_km_per_s": 4.2, "lifetime_ps": 11, "percent_of_heat": 1.6}, {"branch": 3, "at": "q = (1/7, 1/5, 1/15)", "equivalent_wavevectors": 8, "frequency_cm-1": 82, "speed_km_per_s": 5.8, "lifetime_ps": 4.6, "percent_of_heat": 1.2}, {"branch": 2, "at": "q = (1/7, 0, 1/15)", "equivalent_wavevectors": 4, "frequency_cm-1": 47, "speed_km_per_s": 4.2, "lifetime_ps": 14, "percent_of_heat": 1.1}], "heat_capacity_weighted_anharmonic_linewidth_percent_of_frequency": 2.4, "cubic_forces_at_classical_thermal_displacements_percent_of_harmonic": 22, "four_phonon_percent_of_heat_carrying_phonons_scattering": 13, "tunnelling_percent_of_conductivity": 6}, "structure": {"cell": {"a": 5.756, "b": 9.422, "c": 3.204}, "sites": [["Ca", "4g", 0.0825, 0.3151, 0], ["Pd", "2b", 0, 0, 0.5], ["O", "4g", 0.213, 0.0488, 0], ["O", "4h", 0.1334, 0.8029, 0.5]], "relaxed_in": "r²SCAN", "starting_structure": "a calculated one from the Open Quantum Materials Database"}, "ground_state": {"method": "r²SCAN", "program": "dft", "energy_above_hull_meV_per_atom": 0, "magnetic_order": "none"}, "notes_on_the_results": {"notes": ["The conductivity would be 17% higher without four-phonon scattering, and 2% lower in the relaxation-time approximation.", "Our own correction for the longest sound waves, which phono3py's mesh samples poorly, gives 11% of the conductivity.", "The grains' walls are taken to scatter every phonon. The conductivity in grains includes 0.45 W/(m K) of tunnelling, which was calculated again with the walls' scattering added to the modes' widths. The values by axis within one grain include tunnelling.", "Tunnelling isn't calculated again for the mean values without four-phonon scattering and with one isotope of each element, but is held at 0.45 W/(m K).", "By the fitted force constants, the lowest optical mode at Γ is 115 cm⁻¹, moving the atoms mostly along a, with 73% of its kinetic energy on Ca and 27% on O (24% on O2); and the lowest mode of the waves that double the cell, at q = (0, 1/2, 0), is 63 cm⁻¹, moving the atoms mostly along a, with 39% of its kinetic energy on Pd, 35% on Ca and 26% on O (14% on O2 and 12% on O1). A mode can be low because its atoms are heavy, so these shares needn't show which atom is held most loosely.", "A separate calculation of its harmonic spectrum, by frozen waves, found no imaginary mode at its own wavevectors.", "The remaining notes are on the crystal's structure and ground state.", "In our tests on compounds of Rh, Ir, Pd, Pt or Au with oxygen or a halogen, so narrow a gap in r²SCAN was typically 45 to 65% narrower than HSE06's, which may itself be too wide."]}, "run_times": {"this_property": ["Drawing of randomly displaced supercells: 2 s on 4 vCPUs (Intel Xeon).", "r²SCAN single point, 86 runs: from 9 s (56 atoms, 2×2×2 k-mesh) to 26 s (70 atoms, 12 k-points) on 16 vCPUs, summing to 20 min.", "r²SCAN single point, 18 runs (42 atoms): from 17 s (10 k-points) to 28 s (12 k-points) on 4 vCPUs (AMD EPYC), summing to 6.9 min.", "r²SCAN DFPT permittivity and Born charges with their ground state (14 atoms, 120 k-points, further k-points of its own for the field's response): 25 s on 16 vCPUs (AMD EPYC).", "phono3py and FourPhonon, phonon Boltzmann transport with three-phonon scattering and randomly sampled four-phonon processes, after a fit of force constants to given forces (14 atoms, 525 three-phonon q-points): 2.8 min on 16 vCPUs (Intel Xeon).", "Together these used 6.7 vCPU-hours."]}}